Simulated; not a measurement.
{"formula": "Hf2TaSi2", "space_group": "P4/mbm", "property": "orbital make-up of the electronic states", "method": {"name": "r²SCAN, with Löwdin's projections of the states", "program": "our DFT code", "known_error": "In our tests on 61 crystals, our DFT code and VASP agreed within 0.05 eV on a centre and 1 point on a share nine times in ten, but another choice of orbitals often changes a share by 10 to 60% of itself, and typically moves a centre by 0.1 eV, or by 0.3 for an early metal's d and 0.7 for a metal's p."}, "notes": ["Our DFT code projects the states on free atoms' orbitals, made orthogonal by Löwdin's method, and our own script averages over energy, so counts and shares are approximate.", "A shell's centre is the mean energy of the middle 80% of its filled states, over all its element's atoms, and its marks are the means around their 10% and 90% points. Its count includes its share of the bonds, so a formally empty shell has one too.", "Energies are from the Fermi level, and states are counted down to −17 eV. A shell may have gaps between its marks, so its centre is a mean and needn't be a level. Weight in a distant band can pull a mark far out, and the centre too.", "Densities of states are of both spins, and are converged to about 5%, except beside narrow peaks and in dips. Those at the Fermi level are averaged over about 0.1 eV, so beside a steep edge they take in its tail.", "The rest of the states lies in shells that aren't named, such as most elements' outer s, or in no orbital, as between the atoms. Most metals' empty p shells aren't projected on, so their neighbours' counts and shares take in part of that weight.", "These states are calculated without spin–orbit coupling, which would split Hf 5d and Ta 5d."], "values": {"filled_shells": {"Hf 5d": {"electrons_per_atom": 3.2, "centre_eV": -2.44, "lower_mark_eV": -6.8, "upper_mark_eV": -0.5}, "Ta 5d": {"electrons_per_atom": 4.1, "centre_eV": -1.8, "lower_mark_eV": -5.1, "upper_mark_eV": -0.4}, "Si 3p": {"electrons_per_atom": 2.9, "centre_eV": -3.56, "lower_mark_eV": -6.8, "upper_mark_eV": -1.6}}, "states_at_the_fermi_level_per_eV_per_atom": 0.31, "mean_states_per_eV_per_atom_in_ranges_from_the_fermi_level": {"−1.5 to 0 eV": 0.68, "−0.3 to 0 eV": 0.43, "0 to 0.3 eV": 0.3, "0 to 1.5 eV": 0.35}, "shares_at_the_fermi_level_percent": {"Hf 5d": 49, "Ta 5d": 36, "Si 3p": 8, "the rest": 7}, "states_at_the_fermi_level_per_eV_per_atom_of_its_element": {"Hf 5d": 0.38, "Ta 5d": 0.56, "Si 3p": 0.061}}, "structure": {"cell": {"a": 6.795, "c": 3.703}, "sites": [["Hf", "4g", 0.1751, 0.6751, 0], ["Ta", "2b", 0, 0, 0.5], ["Si", "4h", 0.3745, 0.8745, 0.5]], "relaxed_in": "r²SCAN", "starting_structure": "a calculated one, made by putting other elements into a structure from the Materials Project or the Crystallography Open Database and relaxing it with the learned potential PET-OMat"}, "ground_state": {"method": "r²SCAN", "program": "our DFT code", "energy_above_hull_meV_per_atom": 0, "magnetic_order": "none"}, "notes_on_the_results": {"notes": ["Within 1.5 eV of the Fermi level the density of states, per eV and atom and averaged over about 0.1 eV, is highest (1.06) at the lower end of that range. Within 1.5 eV of the Fermi level it is lowest (0.22) at +0.60 eV."]}, "run_times": {"this_property": ["Our DFT code, r²SCAN single point with density of states (10 atoms, 360 k-points, 1,800-point k-mesh for the density of states): 24 s on 16 vCPUs (AMD EPYC)."]}}